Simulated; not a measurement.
{"formula": "BaSn5", "space_group": "P6/mmm", "property": "the elastic constants, and the bulk, shear and Young's moduli, in HSE06", "method": {"name": "small strains in HSE06, starting from the crystal as relaxed in HSE06", "program": "dft", "run_in": "HSE06", "as_run": ["The DFT code strained the relaxed crystal in HSE06. Its stresses are corrected for a coarse k-mesh by runs of r²SCAN. r²SCAN has next to no gap there, so a second coarse mesh checks that correction."], "by_quantity": ["bulk modulus: HSE06, Hill's mean"], "in_general": "The crystal is relaxed in HSE06, with D3 dispersion if its ground state is in HSE06+D3 or has layers, chains or molecules, and strained slightly along each independent direction, in its magnetic order. Each cell's atoms are relaxed on a coarse k-mesh, and r²SCAN's change of stress on a fine one corrects for that, except in magnetic, correlated or nearly gapless insulators. The moduli are Hill's means at 0 K. The DFT code relaxes the crystal and each strained cell's atoms, and gives the stresses. Our own scripts combine them and fit the constants.", "caveats": ["Those differ slightly, which adds to the error of any difference between the runs, and can by itself fail a check."]}, "values": {"bulk_modulus_in_HSE06_in_GPa": 40, "shear_modulus_in_HSE06_in_GPa": 18, "Young's_modulus_in_HSE06_in_GPa": 46}, "structure": {"cell": {"a": 5.344, "c": 7.24}, "sites": [["Ba", "1a", 0, 0, 0], ["Sn", "1b", 0, 0, 0.5], ["Sn", "4h", "1/3", "2/3", 0.2928]], "relaxed_in": "HSE06", "starting_structure": "a calculated one from the Materials Project"}, "notes_on_the_results": {"notes": ["The DFT code strained the relaxed crystal in HSE06. Its stresses are corrected for a coarse k-mesh by runs of r²SCAN. r²SCAN has next to no gap there, so a second coarse mesh checks that correction.", "Elastic constants in GPa (atoms relaxed under strains of about 2%, x along a and y in the plane of a and b): C₁₁ = 74.3, C₁₂ = 53.2, C₁₃ = 15.1, C₃₃ = 60.3, C₄₄ = 21.8.", "A polycrystal, by Hill's mean: bulk modulus 40.1 GPa, shear modulus 17.5 GPa, Young's modulus 45.9 GPa, Poisson's ratio 0.31.", "With 180 k-points on the coarse mesh in place of 100, the bulk and shear moduli are 40.2 and 16.7 GPa, and single strains' stiffnesses move by up to 12%.", "Held at HSE06's lattice and not its own, and with its atoms relaxed, r²SCAN gives a bulk modulus of 42.7 GPa and a shear modulus of 15.2 GPa."], "on_the_method": {"caveats": ["With 180 k-points on the coarse mesh in place of 100, the bulk and shear moduli are 40.2 and 16.7 GPa, and single strains' stiffnesses move by up to 12%."]}}, "run_times": {"this_calculation": ["r²SCAN relaxation in a fixed cell for the elastic constants, 5 runs (6 atoms, 1,690 k-points): from 13 s (3 steps) to 1.8 min (6 steps) on 16 vCPUs, summing to 4.6 min.", "HSE06 relaxation in a fixed cell for the elastic constants, 4 runs (6 atoms, 100 k-points): from 90 s (4 steps) to 11 min (6 steps) on 16 vCPUs, summing to 18 min.", "r²SCAN single point for the elastic constants, 8 runs (6 atoms): from 6 s (100 k-points) to 10 s (180 k-points) on 4 vCPUs (Intel Xeon), summing to 60 s.", "r²SCAN single point for the elastic constants, 2 runs (6 atoms, 1,690 k-points): 18 to 22 s each on 4 vCPUs (Intel Xeon).", "r²SCAN single point for the elastic constants, 2 runs (6 atoms, 1,690 k-points): 17 to 30 s each on 16 vCPUs.", "HSE06 single point for the elastic constants, 4 runs (6 atoms, 180 k-points): 38 s to 4.5 min each on 16 vCPUs, summing to 8.0 min.", "Together these used 8.5 vCPU-hours."]}}